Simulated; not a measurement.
{"formula": "LaTaNbRu2", "space_group": "I-4m2", "property": "orbital make-up of the electronic states", "method": {"name": "r²SCAN, with Löwdin's projections of the states", "program": "our DFT code", "known_error": "In our tests on 61 crystals, our DFT code and VASP agreed within 0.05 eV on a centre and 1 point on a share nine times in ten, but another choice of orbitals often changes a share by 10 to 60% of itself, and typically moves a centre by 0.1 eV, or by 0.3 for an early metal's d and 0.7 for a metal's p."}, "notes": ["Our DFT code projects the states on free atoms' orbitals, made orthogonal by Löwdin's method, and our own script averages over energy, so counts and shares are approximate.", "A shell's centre is the mean energy of the middle 80% of its filled states, over all its element's atoms, and its marks are the means around their 10% and 90% points. Its count includes its share of the bonds, so a formally empty shell has one too.", "Energies are from the Fermi level, and states are counted down to −12 eV, or −17 for La 5d, Ta 5d and Nb 4d. A shell may have gaps between its marks, so its centre is a mean and needn't be a level. Weight in a distant band can pull a mark far out, and the centre too.", "Densities of states are of both spins, and are converged to about 5%, except beside narrow peaks and in dips. Those at the Fermi level are averaged over about 0.1 eV, so beside a steep edge they take in its tail.", "The rest of the states lies in shells that aren't named, such as most elements' outer s, or in no orbital, as between the atoms. Most metals' empty p shells aren't projected on, so their neighbours' counts and shares take in part of that weight.", "The d shell of La is wide enough to take in part of the neighbours' states, so its weight in the filled states and at the Fermi level can be too high.", "The f shell of La is empty in the free atom, so its count is mixed in from other states, and its weight in the filled states and at the Fermi level depends much on the projection.", "These states are calculated without spin–orbit coupling, which would split Ta 5d."], "values": {"filled_shells": {"La 5d": {"electrons_per_atom": 2.1, "centre_eV": -2.06, "lower_mark_eV": -4.0, "upper_mark_eV": -0.3}, "La 4f": {"electrons_per_atom": 0.2, "centre_eV": -1.71, "lower_mark_eV": -3.4, "upper_mark_eV": -0.2}, "Ta 5d": {"electrons_per_atom": 3.8, "centre_eV": -2.4, "lower_mark_eV": -3.9, "upper_mark_eV": -0.4}, "Nb 4d": {"electrons_per_atom": 4.1, "centre_eV": -2.37, "lower_mark_eV": -4.0, "upper_mark_eV": -0.4}, "Ru 4d": {"electrons_per_atom": 7.3, "centre_eV": -2.63, "lower_mark_eV": -3.8, "upper_mark_eV": -1.2}}, "states_at_the_fermi_level_per_eV_per_atom": 0.73, "mean_states_per_eV_per_atom_in_ranges_from_the_fermi_level": {"−1.5 to 0 eV": 0.81, "−0.3 to 0 eV": 0.9, "0 to 0.3 eV": 0.61, "0 to 1.5 eV": 0.82}, "shares_at_the_fermi_level_percent": {"Nb 4d": 23, "Ta 5d": 22, "Ru 4d": 22, "La 5d": 19, "La 4f": 2, "the rest": 12}, "states_at_the_fermi_level_per_eV_per_atom_of_its_element": {"La 5d": 0.68, "La 4f": 0.066, "Ta 5d": 0.79, "Nb 4d": 0.85, "Ru 4d": 0.39}}, "structure": {"cell": {"a": 4.4, "c": 10.779}, "sites": [["La", "2a", 0, 0, 0], ["Ta", "2c", 0, 0.5, 0.25], ["Nb", "2d", 0, 0.5, 0.75], ["Ru", "4e", 0, 0, 0.3748]], "relaxed_in": "r²SCAN", "starting_structure": "a calculated one from the Alexandria database"}, "ground_state": {"method": "r²SCAN", "program": "our DFT code", "energy_above_hull_meV_per_atom": 86, "magnetic_order": "none"}, "notes_on_the_results": {"notes": ["Within 1.5 eV of the Fermi level the density of states, per eV and atom and averaged over about 0.1 eV, is highest (1.48) at +1.35 eV. Within 1.5 eV of the Fermi level it is lowest (0.53) at +0.25 eV."]}, "run_times": {"this_property": ["Our DFT code, r²SCAN single point with density of states (5 atoms, 9×9×9 k-mesh, 16×16×16 k-mesh for the density of states): 1.9 min on 4 vCPUs (Intel Xeon)."]}}